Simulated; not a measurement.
{"material": "amorphous SiO₂/largely crystalline HfO₂ with an oxide layer of 75% Ti and 25% Sr", "family": "dipole layers between amorphous silica and largely crystalline hafnia", "design": {"dopant": "Ti", "codopant": "Sr", "share": 25}, "added_cations_1e14_per_cm2": {"Sr": 1.81, "Ti": 5.44}, "method": "Learned potentials made this structure. NEP89 quenched the two films, and PET-MAD relaxed them, and then, with every mass set to 25 u, melted the middle of the stack at 5000 K, held it at 3200 K for 4.5 ps, cooled it to 1400 K in 9 ps and then to 100 K, and relaxed it. r²SCAN at 500 eV (PAW, Γ point, dipole correction) then relaxed it for up to 12 steps, towards 0.12 eV/Å. Atoms tagged 0 stayed where the potentials put them, and those tagged 2 moved as one body. The undoped stacks' and crystalline oxides' values were calculated beforehand in the DFT code, with the same PAW files. A threshold shift is the vacuum step of a blank, which is the same stack with a layer of HfO₂, less this stack's.", "check_against_measurements": "This method missed its check: for six elements, differences between mean shifts were 0.32 V off, where 0.25 was allowed and predicting no change gives 0.44. That supports a large change's direction, and not its size. The other quantities are unchecked. Measured with Sr alone, in other stacks: the most negative of five caps of unknown dose (Kirsch et al., Applied Physics Letters, 2008), whose shifts were 0.25 to 0.6 V in size (Sivasubramani et al., VLSI Symposium 2007). Measured with Ti alone, in other stacks: about +0.25 V for 1 nm of its oxide (Maeng et al., Applied Physics Letters 96, 082905, 2010).", "limits": "There is no silicon channel, gate metal or fixed charge, and the layer was put at the interface by hand. The potentials have no explicit long-range electrostatics. PET-MAD's energies favour large dipoles more than r²SCAN's do, so it probably exaggerates differences between layers. The slab's free faces can set its gap. The melt's height is fixed by an assumed volume for each oxide, which the added thickness mostly repeats.", "note": "This is one small glass. Its step scatters from glass to glass by 0.6 to 1.2 V, depending on the layer, so only the mean of many is a prediction. A state's shares are as the DFT code divides it among the atoms, and another division would give other shares.", "zero_of_the_shifts": "The blank only adds HfO₂ to HfO₂, which should shift nothing, yet its vacuum step lies 0.26 ± 0.05 V from that of the stack with no layer, for an unknown cause. So the zero of these shifts is unsure by about that much, and those from the blank were mostly more negative than the measured ones.", "threshold_shift_of_all_cells_V": {"mean": -0.443, "standard_error": 0.079, "cells": 128, "mean_from_the_stack_with_no_layer": -0.178}, "r2SCAN": {"vacuum_step_hafnia_less_silica_eV": -0.623, "slab_gap_eV": 3.242, "highest_filled_state_shares": {"O": 0.94, "Si": 0.0, "Hf": 0.04, "Sr": 0.0, "Ti": 0.02}, "lowest_empty_state_shares": {"O": 0.22, "Si": 0.02, "Hf": 0.0, "Sr": 0.0, "Ti": 0.76}, "threshold_shift_V": -1.238, "largest_force_left_eV_per_angstrom": 0.063, "dopants": {"Sr": {"effective_coordination_number": 4.75, "oxygen_bond_angstrom": 2.505, "share_of_its_oxygens_on_Si": 0.36, "share_of_its_oxygens_on_Hf": 0.55}, "Ti": {"effective_coordination_number": 4.32, "oxygen_bond_angstrom": 1.874, "share_of_its_oxygens_on_Si": 0.28, "share_of_its_oxygens_on_Hf": 0.6}}, "Si_O_Si_bridges": 44, "oxygens_on_one_Si": 9, "O_O_bonds": 0}, "structure_from_the_learned_potentials": {"cell_angstrom": [10.5, 10.5, 29.0], "elements": "O O O O Si O Si O O O O O Si O O Si Si Si O Si Si O O O Si O Si O O Si O O O Si O O O O O Si Si O O Si O O O O O Si Si O O O O O O Si Si O Si O O O Si Si O O Si O O Si O Hf Hf O O O O O O O O O O O O Hf O O Hf Hf O O O Hf Hf O O Hf O Hf Hf O Hf Hf Hf Hf O O Hf O Hf O O O O O O O O O O Hf O O O O Hf Hf Hf Hf O O O O Hf O Hf O O Hf O O O O O Sr Ti O O O O O Ti Ti Ti O O O O Ti O Sr Ti O", "tags": "0100111100100001010001101111000100100000111011001000101111110001101011012121122222111221122212221112111211211122221211112111212221121222222121111111111111111111111111", "positions_angstrom": [[7.958, 3.794, 7.683], [6.22, 8.543, 10.054], [5.118, 6.359, 5.383], [9.864, 5.05, 6.132], [2.853, 9.792, 9.564], [0.733, 2.89, 9.852], [3.97, 3.135, 10.899], [6.207, 10.323, 11.967], [9.252, 0.925, 7.835], [0.346, 1.408, 5.702], [5.031, 4.191, 11.621], [6.62, 9.999, 7.697], [1.799, 3.466, 8.646], [5.679, 4.941, 7.472], [5.818, 0.955, 5.524], [3.236, 8.522, 12.46], [1.825, 1.175, 6.379], [6.144, 8.703, 11.682], [1.164, 7.209, 6.59], [4.845, 2.131, 6.075], [5.746, 4.946, 5.839], [6.605, 3.82, 9.722], [7.062, 2.448, 11.851], [1.703, 10.051, 6.385], [0.676, 1.282, 10.446], [4.795, 8.046, 12.281], [8.324, 6.567, 12.196], [7.46, 5.09, 12.085], [5.318, 7.782, 7.713], [0.31, 5.913, 7.164], [3.46, 8.271, 6.038], [2.802, 3.08, 12.011], [8.858, 8.914, 8.864], [5.643, 9.071, 8.646], [2.982, 9.323, 11.073], [2.117, 8.838, 8.463], [7.311, 4.863, 5.374], [4.976, 3.59, 5.323], [1.847, 2.175, 7.667], [2.095, 8.552, 6.865], [9.466, 7.508, 9.473], [8.204, 8.994, 17.526], [7.385, 0.707, 9.831], [9.296, 1.217, 6.205], [3.976, 1.098, 15.509], [3.231, 3.598, 9.473], [4.357, 10.012, 8.964], [9.771, 6.56, 8.19], [8.507, 6.725, 10.508], [6.4, 3.652, 8.156], [5.002, 7.804, 6.113], [8.697, 2.614, 5.629], [0.36, 7.74, 10.312], [8.28, 0.032, 5.656], [9.905, 0.364, 10.185], [8.349, 9.435, 15.008], [1.115, 5.252, 11.057], [8.735, 0.049, 9.114], [6.383, 1.157, 11.057], [2.132, 7.341, 12.282], [6.719, 10.214, 6.06], [3.318, 1.574, 5.801], [5.481, 2.404, 7.585], [0.577, 1.684, 12.002], [8.284, 10.248, 16.439], [8.514, 4.124, 6.187], [1.994, 0.654, 9.766], [6.064, 8.851, 5.435], [6.621, 3.95, 11.318], [7.362, 7.904, 12.391], [1.253, 4.799, 7.897], [0.832, 6.773, 11.537], [6.224, 2.33, 21.853], [10.338, 5.471, 14.64], [7.689, 2.328, 23.246], [8.288, 6.299, 14.077], [3.537, 4.179, 15.375], [0.971, 5.83, 21.857], [0.972, 9.335, 21.853], [0.974, 2.333, 21.863], [8.947, 9.343, 21.656], [3.736, 7.584, 23.612], [9.799, 4.076, 19.988], [2.249, 4.139, 19.602], [2.444, 7.685, 19.189], [6.542, 4.076, 23.675], [3.699, 9.344, 21.657], [1.064, 0.608, 17.772], [4.826, 0.617, 20.037], [3.734, 4.082, 23.623], [5.112, 7.578, 22.147], [7.694, 5.827, 23.245], [2.309, 5.666, 17.501], [1.297, 7.583, 23.665], [8.95, 2.331, 21.664], [5.106, 0.58, 22.145], [6.169, 0.784, 18.388], [5.804, 3.719, 16.511], [10.348, 5.875, 18.161], [10.356, 0.583, 22.148], [4.848, 7.538, 19.992], [6.275, 7.451, 18.283], [3.653, 9.411, 19.402], [6.547, 7.578, 23.671], [3.506, 5.876, 19.428], [9.101, 9.269, 19.471], [7.694, 9.332, 23.242], [3.337, 2.384, 19.573], [6.942, 0.627, 16.57], [10.152, 0.51, 20.047], [2.444, 5.83, 23.242], [6.221, 9.33, 21.857], [2.442, 2.332, 23.251], [8.981, 4.082, 23.619], [0.012, 2.331, 18.292], [1.29, 0.58, 23.674], [0.07, 4.064, 16.023], [4.862, 4.117, 19.932], [7.704, 7.676, 19.659], [2.936, 10.012, 17.527], [8.981, 0.58, 23.62], [10.187, 7.589, 20.064], [4.748, 2.277, 18.115], [8.967, 5.961, 19.608], [6.538, 0.58, 23.671], [4.914, 5.883, 18.004], [3.732, 0.583, 23.619], [1.293, 4.084, 23.677], [10.359, 7.583, 22.143], [8.986, 2.151, 19.59], [1.074, 7.494, 17.646], [10.358, 4.08, 22.151], [7.341, 5.39, 18.57], [8.948, 5.833, 21.659], [8.986, 7.584, 23.613], [3.701, 5.828, 21.659], [2.443, 9.335, 23.241], [3.699, 2.335, 21.665], [5.106, 4.077, 22.15], [4.375, 6.801, 14.891], [6.223, 5.826, 21.86], [0.884, 4.117, 17.934], [9.995, 7.114, 15.952], [7.742, 0.37, 19.517], [1.404, 0.372, 15.697], [4.883, 1.77, 10.671], [10.009, 6.656, 12.545], [10.338, 1.793, 14.572], [2.93, 9.98, 15.595], [2.281, 0.682, 19.549], [2.274, 7.956, 16.144], [1.651, 5.928, 14.381], [2.374, 2.564, 17.447], [5.389, 9.316, 18.224], [1.054, 3.587, 11.863], [8.317, 7.643, 15.456], [6.022, 4.11, 18.263], [3.05, 9.38, 13.799], [6.897, 7.03, 16.348], [10.485, 3.908, 13.263], [9.566, 0.685, 16.663], [2.994, 6.122, 15.597], [7.228, 2.713, 18.759], [5.959, 5.204, 14.593], [3.984, 2.724, 16.317], [0.275, 9.279, 18.155]]}, "structure_after_r2SCAN": {"cell_angstrom": [10.5, 10.5, 29.0], "elements": "O O O O Si O Si O O O O O Si O O Si Si Si O Si Si O O O Si O Si O O Si O O O Si O O O O O Si Si O O Si O O O O O Si Si O O O O O O Si Si O Si O O O Si Si O O Si O O Si O Hf Hf O O O O O O O O O O O O Hf O O Hf Hf O O O Hf Hf O O Hf O Hf Hf O Hf Hf Hf Hf O O Hf O Hf O O O O O O O O O O Hf O O O O Hf Hf Hf Hf O O O O Hf O Hf O O Hf O O O O O Sr Ti O O O O O Ti Ti Ti O O O O Ti O Sr Ti O", "tags": "0100111100100001010001101111000100100000111011001000101111110001101011012121122222111221122212221112111211211122221211112111212221121222222121111111111111111111111111", "positions_angstrom": [[7.958, 3.794, 7.683], [6.222, 8.538, 10.038], [5.118, 6.359, 5.383], [9.864, 5.05, 6.132], [2.857, 9.781, 9.56], [0.722, 2.862, 9.831], [3.928, 3.119, 10.911], [6.165, 10.302, 11.957], [9.252, 0.925, 7.835], [0.346, 1.408, 5.702], [5.008, 4.165, 11.619], [6.62, 9.999, 7.697], [1.799, 3.466, 8.646], [5.679, 4.941, 7.472], [5.818, 0.955, 5.524], [3.218, 8.402, 12.392], [1.825, 1.175, 6.379], [6.126, 8.687, 11.663], [1.164, 7.209, 6.59], [4.845, 2.131, 6.075], [5.746, 4.946, 5.839], [6.577, 3.759, 9.714], [7.031, 2.411, 11.854], [1.703, 10.051, 6.385], [0.68, 1.258, 10.431], [4.793, 7.985, 12.241], [8.275, 6.537, 12.139], [7.432, 5.063, 11.986], [5.318, 7.782, 7.713], [0.31, 5.913, 7.164], [3.46, 8.271, 6.038], [2.75, 3.092, 12.001], [8.858, 8.914, 8.864], [5.643, 9.071, 8.646], [2.975, 9.252, 11.038], [2.117, 8.838, 8.463], [7.311, 4.863, 5.374], [4.976, 3.59, 5.323], [1.847, 2.175, 7.667], [2.095, 8.552, 6.865], [9.446, 7.504, 9.465], [7.972, 8.829, 17.234], [7.37, 0.696, 9.834], [9.296, 1.217, 6.205], [3.707, 0.969, 15.306], [3.226, 3.598, 9.469], [4.357, 10.012, 8.964], [9.771, 6.56, 8.19], [8.465, 6.707, 10.457], [6.4, 3.652, 8.156], [5.002, 7.804, 6.113], [8.697, 2.614, 5.629], [0.33, 7.732, 10.308], [8.28, 0.032, 5.656], [9.899, 0.353, 10.176], [8.155, 9.332, 14.776], [1.021, 5.203, 10.957], [8.721, 0.046, 9.113], [6.342, 1.134, 11.05], [2.149, 7.206, 12.175], [6.719, 10.214, 6.06], [3.318, 1.574, 5.801], [5.481, 2.404, 7.585], [0.59, 1.646, 11.982], [8.019, 10.136, 16.205], [8.514, 4.124, 6.187], [2.006, 0.643, 9.762], [6.064, 8.851, 5.435], [6.591, 3.901, 11.301], [7.364, 7.907, 12.336], [1.253, 4.799, 7.897], [0.789, 6.712, 11.494], [5.939, 2.154, 21.61], [10.13, 5.359, 14.502], [7.404, 2.152, 23.002], [8.159, 6.207, 13.95], [3.296, 4.052, 15.19], [0.686, 5.655, 21.613], [0.686, 9.159, 21.609], [0.689, 2.158, 21.619], [8.662, 9.168, 21.412], [3.45, 7.408, 23.368], [9.521, 3.903, 19.753], [1.986, 3.973, 19.405], [2.191, 7.519, 18.998], [6.256, 3.9, 23.432], [3.413, 9.169, 21.413], [0.786, 0.442, 17.614], [4.562, 0.456, 19.789], [3.448, 3.906, 23.379], [4.826, 7.403, 21.903], [7.408, 5.652, 23.001], [2.057, 5.507, 17.306], [1.011, 7.407, 23.421], [8.664, 2.156, 21.42], [4.82, 0.405, 21.902], [5.9, 0.621, 18.154], [5.584, 3.548, 16.273], [10.096, 5.702, 17.953], [10.07, 0.408, 21.904], [4.597, 7.352, 19.751], [5.997, 7.27, 18.04], [3.404, 9.23, 19.191], [6.261, 7.403, 23.428], [3.245, 5.7, 19.197], [8.834, 9.094, 19.225], [7.409, 9.156, 22.998], [3.078, 2.217, 19.338], [6.64, 0.452, 16.322], [9.887, 0.334, 19.784], [2.158, 5.655, 22.998], [5.936, 9.154, 21.613], [2.157, 2.156, 23.007], [8.696, 3.907, 23.375], [-0.226, 2.18, 18.09], [1.004, 0.405, 23.431], [-0.176, 3.908, 15.83], [4.603, 3.947, 19.691], [7.44, 7.51, 19.383], [2.684, 9.851, 17.351], [8.695, 0.404, 23.377], [9.911, 7.419, 19.82], [4.5, 2.132, 17.88], [8.695, 5.786, 19.371], [6.253, 0.405, 23.427], [4.642, 5.705, 17.746], [3.446, 0.408, 23.375], [1.008, 3.909, 23.433], [10.073, 7.408, 21.9], [8.717, 1.981, 19.348], [0.825, 7.326, 17.454], [10.072, 3.904, 21.907], [7.081, 5.221, 18.324], [8.663, 5.658, 21.416], [8.7, 7.409, 23.369], [3.416, 5.652, 21.416], [2.157, 9.159, 22.997], [3.413, 2.16, 21.421], [4.82, 3.901, 21.907], [4.149, 6.657, 14.659], [5.937, 5.651, 21.616], [0.636, 3.955, 17.747], [9.811, 6.996, 15.798], [7.48, 0.189, 19.246], [1.129, 0.204, 15.532], [4.844, 1.753, 10.676], [9.955, 6.623, 12.493], [10.116, 1.697, 14.424], [2.684, 9.86, 15.452], [2.014, 0.52, 19.353], [2.051, 7.781, 15.966], [1.454, 5.741, 14.185], [2.134, 2.415, 17.246], [5.132, 9.139, 17.993], [0.975, 3.578, 11.834], [8.125, 7.573, 15.335], [5.768, 3.938, 18.027], [2.933, 9.256, 13.7], [6.666, 6.874, 16.113], [10.221, 3.831, 13.082], [9.272, 0.583, 16.499], [2.78, 5.994, 15.413], [6.971, 2.534, 18.516], [5.784, 5.108, 14.425], [3.737, 2.585, 16.103], [0.011, 9.109, 17.926]]}, "run_times": ["melt and quench of 2 cells with the learned potential PET-MAD, 64 runs (166 atoms): 2,059 to 6,243 s each on 4 vCPUs (AMD EPYC, Intel Xeon).", "r²SCAN relaxation, 128 runs (166 atoms): 95 to 902 s each on 16 vCPUs (AMD EPYC, Intel Xeon).", "HSE06 single point, 4 runs (166 atoms): 474 to 616 s each on 16 vCPUs (AMD EPYC)."]}